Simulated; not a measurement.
{"formula": "ZrNi2Ge3", "space_group": "I4/mmm", "property": "Bader charges", "method": {"name": "r²SCAN, with Bader's analysis of the density", "program": "our DFT code", "known_error": "In our tests on over 100 crystals, our DFT code's and VASP's mean charges of an element differed by 0.01 e in the median, and by about 0.3 e at most, in perchlorates, where our DFT code's match a calculation with all the electrons."}, "notes": ["Sites are numbered by element in the order of the structure's list, and are given only where an element's atoms differ by 0.05 e or more.", "A Bader charge is not an oxidation state: in a salt it's usually smaller, and in an alloy it also counts how the atoms share the space.", "Our own script averages the atoms' charges, and gives any maximum of the density on a bond between two like atoms of a non-metal or metalloid to those atoms.", "Electrons between the atoms, as in an electride, count as an atom's unless the density has a maximum there."], "structure": {"cell": {"a": 3.917, "c": 23.904}, "sites": [["Zr", "4e", 0, 0, 0.1538], ["Ni", "4d", 0, 0.5, 0.25], ["Ni", "4e", 0, 0, 0.3993], ["Ge", "4e", 0, 0, 0.3044], ["Ge", "8g", 0, 0.5, 0.0519]], "relaxed_in": "r²SCAN", "starting_structure": "a calculated one, made by putting other elements into a structure from the Materials Project or the Crystallography Open Database and relaxing it with the learned potential PET-OMat"}, "values": {"mean_charges_e": {"Zr": 1.67, "Ni": -0.54, "Ge": -0.2}, "charges_of_unlike_sites_e": {"Ni1": -0.4, "Ni2": -0.68, "Ge1": -0.49, "Ge2": -0.05}, "mean_basin_volumes_Å3": {"Zr": 14.6, "Ni": 13.4, "Ge": 16.8}}, "ground_state": {"method": "r²SCAN", "program": "our DFT code", "energy_above_hull_meV_per_atom": 36, "magnetic_order": "none"}, "run_times": {"this_property": ["Our DFT code, r²SCAN single point with Bader charges (12 atoms, 675 k-points): 70 s on 4 vCPUs (Intel Xeon)."]}}